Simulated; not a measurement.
{"series": "Ni(CH2CHCH2)(CH2CHCH)*, on the clean faces of conductors", "what_changes": "the face", "about": "These values are gathered from the members' own records, and the series may have further members that aren't given here. A pair of members is compared in the methods that have both. The methods disagree on it if two put it in opposite orders, each by more than any stated margin, and it's otherwise too close to tell if one is within that margin. Signs are counted likewise. A percentage is null where the mean size is within the margin. Agreement between methods doesn't show that they're right.", "quantities": [{"quantity": "the energy of Ni(solid) + 6 CH4(g) → Ni(CH2CHCH2)(CH2CHCH)* + 7.5 H2(g), in eV", "methods_and_checks": ["Plane-wave PAW DFT. rev-vdW-DF2 made the structures and vibrations, from starts that learned potentials proposed, and r²SCAN+rVV10, optB88-vdW and RPBE are single points on those structures. optB88-vdW is close kin to rev-vdW-DF2, so their agreement shows little, and RPBE has no dispersion, so it binds large fragments too weakly. A star marks what is adsorbed. Each fragment is alone in its cell on a clean face, where a film that grows is crowded and rough. Energies are electronic, with no zero-point energy unless they say so. Against 9 binding energies of H, O and small molecules on Ru, Rh and Ir, derived from measurements, the mean absolute error was 0.33 eV (29% of the mean size) in rev-vdW-DF2, 0.49 (43%) in r²SCAN+rVV10, 0.33 (29%) in optB88-vdW and 0.29 (25%) in RPBE. In rev-vdW-DF2, all of them were too strong. RPBE's error is mostly that of NH₃ and two alkanes, which it binds too weakly or not at all. In rev-vdW-DF2, 7 differences between them of over 0.2 eV (0.61 on average) were 25% off, and 100% had the right sign. So rev-vdW-DF2 missed our pass mark (0.2 eV and 25%, with differences under 50% off and 85% right in sign). Trends between faces are barely tested. No measured case had a halogen, a precursor or a large ligand, or was on Mo or a compound. In all 26 whole reactions that were checked against tabulated enthalpies (of metal halides, carbonyls and RuO₄), all four methods put the way from the gaseous precursor to the film too far uphill, by a mean 1.6 to 1.9 eV a molecule (47% to 57% of the mean size). Their spread doesn't show this error, and how it's shared among the steps is unknown."], "members": [{"member": "Ni(111)", "rev-vdW-DF2": 5.3, "r²SCAN+rVV10": 5.8, "optB88-vdW": 5.34, "RPBE": 7.5}, {"member": "NiAl(100)", "rev-vdW-DF2": 3.39, "r²SCAN+rVV10": 3.88, "optB88-vdW": 3.27, "RPBE": 5.33}, {"member": "NiAl(110)", "rev-vdW-DF2": 6.18, "r²SCAN+rVV10": 6.73, "optB88-vdW": 6.21, "RPBE": 8.04}, {"member": "NiSi(010)", "rev-vdW-DF2": 4.31, "r²SCAN+rVV10": 4.64, "optB88-vdW": 4.25, "RPBE": 6.37}, {"member": "NiSi(111)", "rev-vdW-DF2": 4.01, "r²SCAN+rVV10": 4.37, "optB88-vdW": 3.95, "RPBE": 5.86}, {"member": "NiSi₂(111)", "rev-vdW-DF2": 4.86, "r²SCAN+rVV10": 5.3, "optB88-vdW": 4.75, "RPBE": 6.64}, {"member": "Ni₂Al₃(10-11)", "rev-vdW-DF2": 3.71, "r²SCAN+rVV10": 4.29, "optB88-vdW": 3.56, "RPBE": 5.3}, {"member": "δ-Ni₂Si(100)", "rev-vdW-DF2": 4.81, "r²SCAN+rVV10": 5.29, "optB88-vdW": 4.92, "RPBE": 6.91}], "agreement": {"margin": 0.05, "all methods but RPBE": {"on_each_member's_sign": {"agree": 8, "disagree": 0}, "on_each_pair's_order": {"agree": 27, "disagree": 0, "too_close_to_tell": 1}}, "all methods": {"on_each_member's_sign": {"agree": 8, "disagree": 0}, "on_each_pair's_order": {"agree": 26, "disagree": 0, "too_close_to_tell": 2}}, "r²SCAN+rVV10 against rev-vdW-DF2": {"on_each_member's_sign": {"agree": 8, "disagree": 0}, "on_each_pair's_order": {"agree": 27, "disagree": 0, "too_close_to_tell": 1}, "mean_difference": 0.466, "mean_absolute_difference_as_percent_of_the_mean_size": 10.2, "mean_absolute_difference_in_changes_between_members_as_percent_of_their_mean_size": 9.5}, "optB88-vdW against rev-vdW-DF2": {"on_each_member's_sign": {"agree": 8, "disagree": 0}, "on_each_pair's_order": {"agree": 27, "disagree": 0, "too_close_to_tell": 1}, "mean_difference": -0.04, "mean_absolute_difference_as_percent_of_the_mean_size": 1.9, "mean_absolute_difference_in_changes_between_members_as_percent_of_their_mean_size": 10.0}, "RPBE against rev-vdW-DF2": {"on_each_member's_sign": {"agree": 8, "disagree": 0}, "on_each_pair's_order": {"agree": 26, "disagree": 0, "too_close_to_tell": 2}, "mean_difference": 1.92, "mean_absolute_difference_as_percent_of_the_mean_size": 42.1, "mean_absolute_difference_in_changes_between_members_as_percent_of_their_mean_size": 21.6}}}]}